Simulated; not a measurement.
{"formula": "Ta2IrSi2", "space_group": "C2/m", "property": "relaxed structure and formation energy", "method": {"name": "r²SCAN", "program": "dft", "known_error": "On alloys and other crystals with few anions or none in our tests, it missed measured formation enthalpies by 0.05 eV per atom and volumes by 1.5% on average. Its competing phases and elements may have used any of our builds. Put on one zero, their energies agreed within 0.13 meV per atom in nine of ten, but about one magnetic run in fifty ended in another state."}, "notes": ["A learned potential took the relaxation's first steps, and DFT finished it. No distortion of lower symmetry was looked for, except any that an order of spins or orbitals brings, so the crystal may be unstable against one.", "The values with spin–orbit coupling rest on a further run, with no atom moved. All the others leave it out.", "The hull is built from a list of measured and predicted phases of these elements, in the same method. Most of those were relaxed by a learned potential and then loosely by DFT, which in a few left the potential's cell as it was.", "In our tests the cohesive energies of 22 transition metals missed by 0.4 eV per atom on average, and a compound carries its elements' errors in proportion.", "The states at the Fermi level are averaged over about 0.1 eV.", "A label such as Ta1 counts that element's sites, in the structure's order.", "The formation energy is relative to bcc Ta, fcc Ir and diamond Si.", "Our list of phases has no other structure of this formula, so none was compared."], "values": {"formation_energy_eV_per_atom": -0.639, "energy_above_hull_meV_per_atom": 121, "cohesive_energy_eV_per_atom": 7.11, "band_gap_eV": 0.0, "states_at_fermi_level_per_eV_per_atom": 0.29, "unenhanced_sommerfeld_coefficient_mJ_per_K2_per_mol_of_atoms": 0.69, "density_g_per_cm3": 13.45, "volume_Å3_per_atom": 15.07, "magnetic_order": "none", "formation_energy_with_spin_orbit_eV_per_atom": -0.63, "band_gap_with_spin_orbit_eV": 0.0, "states_at_fermi_level_with_spin_orbit_per_eV_per_atom": 0.29, "dimensions_of_bonding": 3, "is_polar": false, "nearest_neighbours_Å": {"Si–Si": 2.33, "Ir–Si": 2.34, "Ta–Si": 2.62}, "neighbours": {"Ta1": "6 Si (2 at 2.63, 2 at 2.65 and 2 at 2.80 Å), 4 Ir (3 at 2.88 and 1 at 3.09 Å) and 5 Ta at 3.16 to 3.53 Å [1 more Si at 3.51 Å]", "Ta2": "6 Si at 2.62 to 2.94 Å, 2 Ir at 2.97 Å and 7 Ta at 3.20 to 3.53 Å", "Ir": "4 Si (2 at 2.34, 1 at 2.36 and 1 at 2.38 Å), 6 Ta (3 at 2.88, 2 at 2.97 and 1 at 3.09 Å) and 2 Ir at 2.96 Å", "Si1": "1 Si at 2.33 Å, 3 Ir (2 at 2.34 and 1 at 2.38 Å) and 5 Ta (2 at 2.65, 1 at 2.67 and 2 at 2.80 Å)", "Si2": "1 Ir at 2.36 Å, 1 Si at 2.39 Å and 7 Ta at 2.62 to 2.94 Å"}, "lowest_mixture_of_other_formulas": [{"formula": "TaIrSi", "space_group": "Pnma", "share_of_atoms": 0.6, "formation_energy_eV_per_atom": -0.88, "structure_is_from": "the Materials Project"}, {"formula": "Ta5Si3", "space_group": "I4/mcm", "share_of_atoms": 0.229, "formation_energy_eV_per_atom": -0.669, "structure_is_from": "the Materials Project"}, {"formula": "TaSi2", "space_group": "P6_422", "share_of_atoms": 0.171, "formation_energy_eV_per_atom": -0.46, "structure_is_from": "the Materials Project"}], "energy_above_that_mixture_meV_per_atom": 121}, "structure": {"cell": {"a": 9.993, "b": 3.784, "c": 9.106, "beta": 118.9}, "sites": [["Ta", "4i", 0.0233, 0, 0.1846], ["Ta", "4i", 0.1891, 0, 0.5982], ["Ir", "4i", 0.2893, 0, 0.1402], ["Si", "4i", 0.3669, 0, 0.9313], ["Si", "4i", 0.4711, 0, 0.6127]], "relaxed_in": "r²SCAN", "before_relaxation": {"source": "a calculated one from the Alexandria database", "space_group": "C2/m", "cell": {"a": 10.019, "b": 3.835, "c": 9.115, "beta": 118.79}, "sites": [["Ta", "4i", 0.022, 0, 0.1846], ["Ta", "4i", 0.1887, 0, 0.5974], ["Ir", "4i", 0.2891, 0, 0.1397], ["Si", "4i", 0.3666, 0, 0.9291], ["Si", "4i", 0.4698, 0, 0.6123]]}}, "notes_on_the_results": {"notes": ["No lower state came from starting with parallel spins.", "Its electrons could fill whole bands, but these overlap the next by at least 0.79 eV."]}, "run_times": {"relaxation_and_ground_state": ["The learned potential PET-MAD, first guess at the structure, which DFT may not use (10 atoms): 12 s on 4 vCPUs (Intel Xeon).", "r²SCAN single point, 2 runs (10 atoms): 16 s (72 k-points, spin-polarised) and 16 s (240 k-points, light settings) on 4 vCPUs (Intel Xeon).", "r²SCAN single point, 3 runs (10 atoms): from 5 s (240 k-points, spin-polarised, light settings) to 13 s (675 k-points) on 16 vCPUs, summing to 25 s.", "r²SCAN relaxation (10 atoms, 280 k-points, 6 steps): 11 s on 16 vCPUs (Intel Xeon).", "r²SCAN single point with band energies (10 atoms, 300 k-points, bands at 432 k-points): 13 s on 16 vCPUs (Intel Xeon).", "r²SCAN single point with density of states (10 atoms, 144 k-points, 1,152-point k-mesh for the density of states): 7 s on 16 vCPUs (AMD EPYC).", "r²SCAN+SOC single point with density of states (10 atoms, 144 k-points, 1,152-point k-mesh for the density of states): 20 s on 16 vCPUs (AMD EPYC).", "Together these used 23 vCPU-minutes."]}}